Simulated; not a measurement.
{"property": "formation energy and charge levels of a defect in a 2D semiconductor or insulator", "host": "monolayer WSe₂ (2H) under 2% biaxial compression", "formula": "WSe2", "defect": "Mn on a site of W", "symbol": "Mn_W", "series": ["Atoms on a site of W, in monolayer WSe₂ under 2% biaxial compression, with what is put in changing", "Mn_W in monolayer WSe₂, with the biaxial strain changing"], "method": "Plane-wave PAW DFT in our DFT code, on a free-standing monolayer that repeats only in its plane, with no symmetry and no vibrations. r²SCAN+rVV10 made 75 rough relaxations in a cell of 48 sites at one k-point, from different sites, remade bonds, random moves and net spins, and from the lowest neutral shapes among 120 relaxations in a learned potential. The search had no starts from the learned potential PET-MAD. In 3,051 other cases its starts gave a neutral form over 0.1 eV (4% of a typical gap) below the other first starts' in 1.0%, and such a form of another defect in 2.4%. That test covered only neutral states. r²SCAN+rVV10 relaxed the lowest few at each charge in the main cell of 108 sites at Γ, and HSE06, which has no dispersion here, relaxed the lowest few of those, and each charge's shape at the next. r²SCAN+rVV10 also tried HSE06's lowest. rev-vdW-DF2 relaxed only r²SCAN+rVV10's lowest, or failing that HSE06's. Each of these three functionals has its own lattice, which is strained and held. Forces were brought under 0.025 eV/Å. The charges from −2 to +2 were tried. The screened hybrid is a single point on HSE06's structure. It is r²SCAN with a share of exact exchange that follows the sheet's calculated screening, from 7% at short range to 100% at long range. Spin–orbit coupling is only in the values that name it, which are single points with any moment along the normal. Each listed charge's lowest state in the main cell was tested by our DFT code's search for lower electronic states. A charged cell is corrected to a lone defect by our own form of the dielectric-slab correction (after Komsa and others, Phys. Rev. X 4, 031044), with r²SCAN+rVV10's static polarisabilities and the far atoms' potentials.", "lab_check_and_known_error": "This kind missed its lab check for levels, sites and ionisation energies, and passed it for the type of doping. The levels were measured by tunnelling in Mo and W dichalcogenides on substrates, while these sheets are free, and are themselves uncertain by 0.1 to 0.35 eV. With spin–orbit shifts added, HSE06's one-electron levels missed 21 measured depths by 0.30 eV on average (14% of the gap, against a mark of 10%), mostly by being shallower, and ordered 87% of clearly different pairs rightly. Its charge transition levels missed 12 by 0.29 eV (15%), the screened hybrid's by 0.27 (14%), and both ordered only 55% rightly. HSE06 had the measured type of doping in 24 of 26 cases, and the site, shape or spin in 10 of 14, some of them measured on thicker crystals, and two hosts' ionisation energies missed by 3% on average. Before doubtful measurements were set aside those were 25 of 29, 10 of 15 and, for three hosts, 6%. No formation energy was checked against a measurement. In r²SCAN+rVV10, and mostly in Mo and W dichalcogenides, a cell about twice as large moved formation energies and levels by 0.02 eV on average (under 1% of the mean energy or gap), though a shallow carrier's can move by 0.2. In that functional VASP repeated 49 formation energies to 0.02 eV on average (0.7% of their mean size), and 99 levels to under 0.01 eV (0.3% of the gap). In 59 cases from across this kind, a search with three times the starts found an HSE06 state that was over 0.1 eV lower (4% of a typical gap) at 10 of 195 charges, by up to 0.85 eV, though at none in a Mo or W dichalcogenide.", "definitions": "A defect counts as named while its guests stay near their sites and no other atom leaves its own by most of a bond. Other defects of the same atoms, such as swaps, weren't searched in full. Charge transition levels are thermodynamic, between the lowest shapes and spins found at each charge, and include the weakly screened energy of charging a sheet in vacuum. Of the band gaps, only the screened hybrid's and G₀W₀'s have that energy too, so a level just beyond another method's edge (a negative depth) can be inside a free sheet's gap. The screened hybrid's depths can be a few tenths of an eV too large, as its gap is mostly wider than G₀W₀'s and lacks spin–orbit coupling. A substrate or a dielectric would narrow the gap, and make donors and acceptors shallower. A carrier spreads over the cell if its mean weight on the outer half of the atoms is over 60% of that on all. A charge that is only such a carrier isn't counted, and a method that doesn't hold a charge has no value for its levels. A defect that is positive at mid-gap acts as a donor, and one that is negative as an acceptor, while a neutral one may still be a deep trap. There two charges are given where a level lies within 0.1 eV, and a neutral defect's spread carrier counts as given up. The screening length is 2π times the in-plane polarisability. One-electron levels are Kohn–Sham eigenvalues above that method's valence band, aligned by the far atoms with no charge correction. They're among the ten bands on either side of the last filled one, less those that spread over the cell. Without spin or spin–orbit coupling each holds two electrons. HSE06's solid reservoirs have r²SCAN+rVV10's cells, which are scaled to its own minimum unless they hold layers, chains or molecules. In a limit that is rich in one of the host's elements, the monolayer sets the other's, and no further compound is considered. A method in which the monolayer is unstable against its elements has no such limits. Heights count from the bent sheet, and nearest atoms are in Å from the defect's middle, with z along the normal. Moments are Hirshfeld's. A small v is a vacancy.", "notes": ["The functionals differ over magnetic metals, and HSE06 suits them least, so formation energies from metallic Mn are less sure, though the levels don't rest on that. In HSE06, r²SCAN+rVV10 and rev-vdW-DF2 that metal has 4.0, 2.8 and 0.5 μB, and a cohesion of 2.3, 3.3 and 4.0 eV an atom.", "Mn_W(+1) has opposed moments in HSE06, which favours them, so it may be a broken-symmetry stand-in for the true spin state. Its largest moment is 2.9 μB there, and 1.9 in r²SCAN+rVV10.", "Mn_W(+1) ended with other moments in rev-vdW-DF2 than it started with.", "Mn_W(0) has opposed moments in HSE06, which favours them, so it may be a broken-symmetry stand-in for the true spin state. Its largest moment is 2.9 μB there, and 2.0 in r²SCAN+rVV10.", "Mn_W(0) ended with other moments in rev-vdW-DF2 than it started with.", "Mn_W(-1) has opposed moments in HSE06, which favours them, so it may be a broken-symmetry stand-in for the true spin state. Its largest moment is 3.0 μB there, and 2.3 in r²SCAN+rVV10.", "Mn_W(-2) has its Mn 0.00 Å from the site in r²SCAN+rVV10, from which rev-vdW-DF2 starts, against HSE06's 0.23.", "At the charge +2, r²SCAN+rVV10 didn't hold a further hole at the defect."], "host_values": {"lattice_constants_Å": {"HSE06": [3.221], "r²SCAN+rVV10": [3.233], "rev-vdW-DF2": [3.238]}, "bonds_in_HSE06_Å": {"W–Se": [2.51]}, "band_gap_eV": {"HSE06": 2.15, "screened hybrid": 2.67, "r²SCAN+rVV10": 1.77, "rev-vdW-DF2": 1.55, "r²SCAN+rVV10 with spin–orbit coupling": 1.42}, "valence_band_from_the_vacuum_eV": {"HSE06": -5.4, "screened hybrid": -5.7, "r²SCAN+rVV10": -5.26, "rev-vdW-DF2": -5.24, "r²SCAN+rVV10 with spin–orbit coupling": -5.03}, "static_screening_length_in_r²SCAN+rVV10_Å": 43.5, "formation_energy_eV_per_formula_unit": {"HSE06": -1.9, "r²SCAN+rVV10": -1.58, "rev-vdW-DF2": -1.44}}, "formation_energy_when_neutral_eV": {"from α-Mn and bcc W": {"HSE06": 2.18, "r²SCAN+rVV10": 1.37, "rev-vdW-DF2": 1.25}, "on the two limits": "They are lower bounds, since a guest's own compounds with the host's elements may form first, which can raise them by several eV.", "W-rich, with Mn from α-Mn": {"HSE06": 2.18, "r²SCAN+rVV10": 1.37, "rev-vdW-DF2": 1.25}, "Se-rich, with Mn from α-Mn": {"HSE06": 0.28, "r²SCAN+rVV10": -0.21, "rev-vdW-DF2": -0.2}}, "charge_with_the_Fermi_level_at_mid_gap": {"HSE06": "0", "screened hybrid": "0", "r²SCAN+rVV10": "0", "rev-vdW-DF2": "0"}, "charges_stable_within_the_gap": {"HSE06": [1, 0, -1], "screened hybrid": [1, 0, -1]}, "charge_transition_levels": [{"transition": "(+1/0)", "from_the_vacuum_eV": {"HSE06": -4.87, "screened hybrid": -4.88, "r²SCAN+rVV10": -4.87, "rev-vdW-DF2": -4.75, "r²SCAN+rVV10 with spin–orbit coupling": -4.85}, "above_the_valence_band_eV": {"HSE06": 0.54, "screened hybrid": 0.82, "r²SCAN+rVV10": 0.4, "rev-vdW-DF2": 0.49, "r²SCAN+rVV10 with spin–orbit coupling": 0.18}, "below_the_conduction_band_eV": {"HSE06": 1.61, "screened hybrid": 1.84, "r²SCAN+rVV10": 1.37, "rev-vdW-DF2": 1.06, "r²SCAN+rVV10 with spin–orbit coupling": 1.25}}, {"transition": "(0/-1)", "from_the_vacuum_eV": {"HSE06": -4.0, "screened hybrid": -4.0, "r²SCAN+rVV10": -3.98, "rev-vdW-DF2": -3.86, "r²SCAN+rVV10 with spin–orbit coupling": -3.97}, "above_the_valence_band_eV": {"HSE06": 1.41, "screened hybrid": 1.7, "r²SCAN+rVV10": 1.29, "rev-vdW-DF2": 1.38, "r²SCAN+rVV10 with spin–orbit coupling": 1.06}, "below_the_conduction_band_eV": {"HSE06": 0.74, "screened hybrid": 0.96, "r²SCAN+rVV10": 0.48, "rev-vdW-DF2": 0.17, "r²SCAN+rVV10 with spin–orbit coupling": 0.36}}, {"transition": "(-1/-2)", "from_the_vacuum_eV": {"HSE06": -3.06, "screened hybrid": -2.97, "r²SCAN+rVV10": -2.99, "rev-vdW-DF2": -2.9, "r²SCAN+rVV10 with spin–orbit coupling": -2.99}, "above_the_valence_band_eV": {"HSE06": 2.34, "screened hybrid": 2.73, "r²SCAN+rVV10": 2.27, "rev-vdW-DF2": 2.33, "r²SCAN+rVV10 with spin–orbit coupling": 2.04}, "below_the_conduction_band_eV": {"HSE06": -0.19, "screened hybrid": -0.07, "r²SCAN+rVV10": -0.51, "rev-vdW-DF2": -0.79, "r²SCAN+rVV10 with spin–orbit coupling": -0.61}}], "agreement_of_the_methods": "HSE06, r²SCAN+rVV10 and rev-vdW-DF2 agree on the sign of the formation energy from the elements, and span 0.93 eV, or 43% of the largest. HSE06, screened hybrid, r²SCAN+rVV10 and rev-vdW-DF2 agree on its charge at mid-gap. From the vacuum, the 4 functionals' (+1/0) levels span 0.13 eV, or 6% of HSE06's gap. From the vacuum, the 4 functionals' (0/-1) levels span 0.14 eV, or 7% of HSE06's gap. From the vacuum, the 4 functionals' (-1/-2) levels span 0.16 eV, or 7% of HSE06's gap.", "states": [{"charge": 1, "method": "HSE06", "net_spin_μB": 0, "structure": "One Mn lies on a site of W, with 6 Se at 2.45 Å and 6 W at 3.26 Å.", "largest_moments_μB": ["Mn 2.90", "W -0.26", "W -0.26", "W -0.26", "W -0.26", "W -0.26", "W -0.26"], "Bader_charges_e": ["Mn +0.91"], "one_electron_levels_in_the_gap_eV": {"HSE06": ["1.18 (×3): up, empty, 55% on W, 38% on Se, 7% on Mn", "1.36 (×2): up, empty, 67% on Se, 25% on Mn, 8% on W", "2.03: down, empty, 53% on W, 47% on Se"], "r²SCAN+rVV10 with spin–orbit coupling": ["0.56: empty", "0.62: empty", "0.72: empty", "1.05 (×2): empty", "1.31: empty", "1.36: empty"]}, "charge_correction_eV": 0.76, "nearest_atoms": ["Mn 0.00 0.00 0.00", "Se -1.58 -0.92 1.63", "Se -1.58 -0.91 -1.63", "Se 0.00 1.83 1.63", "Se 0.00 1.83 -1.63", "Se 1.59 -0.92 1.63", "Se 1.59 -0.92 -1.63", "W -3.26 0.00 0.00", "W -1.63 2.82 0.00", "W 1.63 -2.82 0.00", "W 1.63 2.82 0.00", "W -1.63 -2.82 0.00", "W 3.26 0.00 0.00"], "next_states_found": [{"higher_by_eV": {"HSE06": 0.47}, "net_spin_μB": 2, "structure": "One Mn lies 0.17 Å sideways from a site of W, with 6 Se at 2.40 (×2) and 2.48 (×4) Å and 6 W at 3.12 (×2), 3.26 (×2) and 3.46 (×2) Å. Its moments are opposed (a broken-symmetry state), so this isn't a true gap between multiplets."}]}, {"charge": 0, "method": "HSE06", "net_spin_μB": 1, "structure": "One Mn lies 0.11 Å sideways from a site of W, with 6 Se at 2.42 (×2) and 2.46 (×4) Å and 6 W at 3.18 (×2), 3.24 (×2) and 3.38 (×2) Å.", "largest_moments_μB": ["Mn 2.90", "W -0.24", "W -0.24", "W -0.24", "W -0.23", "Se -0.14", "Se -0.14"], "Bader_charges_e": ["Mn +0.94"], "one_electron_levels_in_the_gap_eV": {"HSE06": ["0.58: up, filled, 57% on W, 38% on Se, 5% on Mn", "1.30: up, empty, 56% on W, 37% on Se, 7% on Mn", "1.42: up, empty, 49% on W, 43% on Se, 8% on Mn", "1.54: up, empty, 69% on Se, 23% on Mn, 8% on W", "1.61: up, empty, 63% on Se, 28% on Mn, 8% on W", "0.18: down, filled, 63% on W, 30% on Se, 7% on Mn"], "r²SCAN+rVV10 with spin–orbit coupling": ["0.42: filled", "0.76: empty", "0.93: empty", "1.16: empty", "1.30: empty"]}, "nearest_atoms": ["Mn 0.00 0.00 0.00", "Se -1.54 -1.03 -1.61", "Se -1.54 -1.03 1.62", "Se 1.53 -1.03 -1.62", "Se 1.54 -1.03 1.62", "Se 0.00 1.78 1.65", "Se 0.00 1.78 -1.65", "W 1.61 2.74 0.00", "W -1.62 2.74 0.00", "W -3.24 -0.13 0.00", "W 3.23 -0.13 0.00", "W 1.58 -2.98 0.00", "W -1.58 -2.98 0.00"], "next_states_found": [{"higher_by_eV": {"HSE06": 0.53}, "net_spin_μB": 3, "structure": "One Mn lies 0.16 Å sideways from a site of W, with 6 Se at 2.41 (×2), 2.46 (×2) and 2.49 (×2) Å and 6 W at 3.09, 3.19, 3.23, 3.35, 3.41 and 3.45 Å."}]}, {"charge": -1, "method": "HSE06", "net_spin_μB": 2, "structure": "One Mn lies 0.12 Å sideways from a site of W, with 6 Se at 2.43 (×4) and 2.46 (×2) Å and 6 W at 3.15 (×2), 3.30 (×2) and 3.36 (×2) Å.", "largest_moments_μB": ["Mn 2.95", "W -0.19", "W -0.19", "Se -0.12", "Se -0.12", "Se -0.09", "Se -0.09"], "Bader_charges_e": ["Mn +0.98"], "one_electron_levels_in_the_gap_eV": {"HSE06": ["0.78 (×2): up, filled, 55% on W, 38% on Se, 6% on Mn", "1.57: up, empty, 48% on W, 43% on Se, 9% on Mn", "1.75: up, empty, 67% on Se, 24% on Mn, 8% on W", "1.85: up, empty, 62% on Se, 29% on Mn, 9% on W", "0.29 (×2): down, filled, 60% on W, 32% on Se, 8% on Mn"], "r²SCAN+rVV10 with spin–orbit coupling": ["0.18: filled", "0.60: filled", "0.64: filled", "1.08: empty", "1.33: empty"]}, "charge_correction_eV": 0.77, "nearest_atoms": ["Mn 0.00 0.00 0.00", "Se -1.62 -0.94 -1.60", "Se -1.62 -0.94 1.60", "Se -0.13 1.79 1.64", "Se 1.49 -1.01 1.64", "Se -0.13 1.79 -1.64", "Se 1.49 -1.01 -1.64", "W 3.15 -0.10 0.00", "W 1.48 2.78 0.00", "W -3.36 -0.01 0.00", "W -1.70 -2.91 0.00", "W -1.79 2.77 0.00", "W 1.50 -2.94 0.00"], "next_states_found": [{"higher_by_eV": {"HSE06": 0.41}, "net_spin_μB": 4, "structure": "One Mn lies 0.27 Å sideways from a site of W, with 6 Se at 2.40 (×2), 2.46 (×2) and 2.70 (×2) Å and 6 W at 3.01, 3.08, 3.24, 3.39, 3.46 and 3.53 Å."}]}, {"charge": -2, "method": "HSE06", "net_spin_μB": 3, "structure": "One Mn lies 0.23 Å sideways from a site of W, with 6 Se at 2.43 (×4) and 2.66 (×2) Å and 6 W at 3.07 (×2), 3.30 (×2) and 3.46 (×2) Å.", "largest_moments_μB": ["Mn 3.38", "W -0.21", "W -0.21", "Se 0.07", "Se 0.07", "W 0.06", "W 0.06"], "Bader_charges_e": ["Mn +1.05"], "one_electron_levels_in_the_gap_eV": {"HSE06": ["0.91: up, filled, 77% on Se, 14% on Mn, 9% on W", "0.96: up, filled, 53% on W, 41% on Se, 6% on Mn", "1.00: up, filled, 57% on W, 38% on Se, 5% on Mn", "1.73: up, empty, 48% on W, 42% on Se, 10% on Mn", "2.13: up, empty, 59% on Se, 32% on Mn, 10% on W", "0.11: down, filled, 59% on W, 32% on Se, 9% on Mn", "0.51: down, filled, 60% on W, 33% on Se, 7% on Mn", "0.66: down, filled, 54% on W, 37% on Se, 9% on Mn"], "r²SCAN+rVV10 with spin–orbit coupling": ["0.05: filled", "0.10: filled", "0.33: filled", "0.72: filled", "0.85: filled", "0.94: filled"]}, "charge_correction_eV": 3.15, "nearest_atoms": ["Mn 0.00 0.00 0.00", "Se 0.21 1.76 1.66", "Se 0.21 1.76 -1.66", "Se -1.41 -1.07 1.66", "Se -1.41 -1.07 -1.66", "Se 1.79 -1.04 1.67", "Se 1.79 -1.04 -1.67", "W -1.39 2.74 0.00", "W -3.07 -0.17 0.00", "W 1.81 -2.95 0.00", "W 3.46 -0.09 0.00", "W 1.87 2.72 0.00", "W -1.42 -2.98 0.00", "Se -2.99 1.73 1.66", "Se -2.99 1.73 -1.66"], "next_states_found": [{"higher_by_eV": {"HSE06": 0.02}, "net_spin_μB": 3, "structure": "One Mn lies on a site of W, with 6 Se at 2.44 Å and 6 W at 3.28 Å."}, {"higher_by_eV": {"HSE06": 0.42}, "net_spin_μB": 5, "structure": "One Mn lies 0.23 Å sideways from a site of W, with 6 Se at 2.41 (×2), 2.47 (×2) and 2.70 (×2) Å and 6 W at 3.05, 3.16, 3.20, 3.41, 3.44 and 3.55 Å."}]}], "lowest_neutral_shapes_of_the_search": [{"method": "r²SCAN+rVV10, roughly, in the small cell", "above_the_lowest_eV": 0.0, "net_spin_μB": 1, "structure": "One Mn lies 0.12 Å sideways from a site of W, with 6 Se at 2.41 (×2) and 2.44 (×4) Å and 6 W at 3.16 (×2), 3.25 (×2) and 3.40 (×2) Å."}, {"method": "r²SCAN+rVV10, roughly, in the small cell", "above_the_lowest_eV": 1.16, "net_spin_μB": 5, "structure": "One Mn lies 0.35 Å sideways from a site of W, with 6 Se at 2.40 (×2), 2.42 (×2), 2.71 and 2.80 Å and 6 W at 2.97 (×2), 3.34 (×2) and 3.60 (×2) Å."}], "run_times": ["r²SCAN+rVV10 single point in our DFT code (48 atoms): 22 s on 4 vCPUs (AMD EPYC).", "r²SCAN+rVV10 rough relaxations of the search, up to eight in turn, in our DFT code, 20 runs (48 atoms): 33 to 1,683 s each on 4 vCPUs (AMD EPYC 9755).", "relaxations with a learned potential, and not DFT (48 atoms): 2 s on one shared H100.", "r²SCAN+rVV10 single point in our DFT code, 6 runs (108 atoms): 87 to 182 s each on 16 vCPUs (AMD EPYC 9755, Intel Xeon, Intel Xeon 6975P-C).", "r²SCAN+rVV10 relaxation in our DFT code, 12 runs (108 atoms): 198 to 455 s each on 16 vCPUs (AMD EPYC 9755, Intel Xeon 6975P-C, Intel Xeon Platinum 8488C).", "HSE06 single point in our DFT code (108 atoms): 206 s on 16 vCPUs (Intel Xeon).", "HSE06 relaxation in our DFT code, 15 runs (108 atoms): 16 to 48 s each on one H100.", "HSE06 search for a lower electronic state in our DFT code, 5 runs (108 atoms): 49 to 62 s each on one H100.", "r²SCAN+rVV10 search for a lower electronic state in our DFT code, 5 runs (108 atoms): 380 to 595 s each on 16 vCPUs (AMD EPYC 9755, Intel Xeon 6975P-C).", "screened hybrid single point in our DFT code (108 atoms): 26 s on one H100.", "screened hybrid single point with a search for a lower electronic state in our DFT code, 4 runs (108 atoms): 90 to 104 s each on one H100.", "rev-vdW-DF2 single point in our DFT code (108 atoms): 39 s on 16 vCPUs (Intel Xeon).", "rev-vdW-DF2 relaxation with a search for a lower electronic state in our DFT code, 4 runs (108 atoms): 284 to 368 s each on 16 vCPUs (AMD EPYC 9755).", "r²SCAN+rVV10 spin–orbit single point in our DFT code (108 atoms): 21 s on one H100.", "r²SCAN+rVV10 spin–orbit single point with a search for a lower electronic state in our DFT code, 4 runs (108 atoms): 35 to 55 s each on one H100."]}